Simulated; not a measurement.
{"formula": "Ba3Mg2Au4In2", "space_group": "P-3m1", "property": "orbital make-up of the electronic states", "method": {"name": "r²SCAN, with Löwdin's projections of the states", "program": "our DFT code", "known_error": "In our tests on 61 crystals, our DFT code and VASP agreed within 0.05 eV on a centre and 1 point on a share nine times in ten, but another choice of orbitals often changes a share by 10 to 60% of itself, and typically moves a centre by 0.1 eV, or by 0.3 for an early metal's d and 0.7 for a metal's p."}, "notes": ["Our DFT code projects the states on free atoms' orbitals, made orthogonal by Löwdin's method, and our own script averages over energy, so counts and shares are approximate.", "A shell's centre is the mean energy of the middle 80% of its filled states, over all its element's atoms, and its marks are the means around their 10% and 90% points. Its count includes its share of the bonds, so a formally empty shell has one too.", "Energies are from the Fermi level, and states are counted down to −12 eV, or −17 for Ba 5p, In 5s and In 5p. A shell may have gaps between its marks, so its centre is a mean and needn't be a level. Weight in a distant band can pull a mark far out, and the centre too.", "Densities of states are of both spins, and are converged to about 5%, except beside narrow peaks and in dips. Those at the Fermi level are averaged over about 0.1 eV, so beside a steep edge they take in its tail.", "The rest of the states lies in shells that aren't named, such as most elements' outer s, or in no orbital, as between the atoms. Most metals' empty p shells aren't projected on, so their neighbours' counts and shares take in part of that weight.", "The empty d shell of Ba is projected on for the shares, and not for the counts.", "The d shell of Ba is wide enough to take in part of the neighbours' states, so its weight at the Fermi level can be too high.", "These states are calculated without spin–orbit coupling, which would split Au 5d, Ba 5p and In 5p."], "structure": {"cell": {"a": 4.786, "c": 16.701}, "sites": [["Ba", "1a", 0, 0, 0], ["Ba", "2c", 0, 0, 0.2815], ["Mg", "2d", "1/3", "2/3", 0.4427], ["Au", "2d", "1/3", "2/3", 0.1399], ["Au", "2d", "1/3", "2/3", 0.602], ["In", "2d", "1/3", "2/3", 0.8581]], "relaxed_in": "r²SCAN", "starting_structure": "a calculated one from the Alexandria database"}, "values": {"filled_shells": {"Ba 5p": {"electrons_per_atom": 6.0, "centre_eV": -13.93, "lower_mark_eV": -14.1, "upper_mark_eV": -13.8}, "Au 5d": {"electrons_per_atom": 9.8, "centre_eV": -4.69, "lower_mark_eV": -5.1, "upper_mark_eV": -4.3}, "In 5s": {"electrons_per_atom": 1.6, "centre_eV": -5.44, "lower_mark_eV": -7.1, "upper_mark_eV": -1.9}, "In 5p": {"electrons_per_atom": 2.6, "centre_eV": -1.97, "lower_mark_eV": -6.3, "upper_mark_eV": -0.2}}, "states_at_the_fermi_level_per_eV_per_atom": 0.61, "mean_states_per_eV_per_atom_in_ranges_from_the_fermi_level": {"−1.5 to 0 eV": 0.46, "−0.3 to 0 eV": 0.49, "0 to 0.3 eV": 0.84, "0 to 1.5 eV": 0.66}, "shares_at_the_fermi_level_percent": {"In 5p": 39, "Ba 5d": 31, "Au 5d": 4, "In 5s": 1, "the rest": 25}, "states_at_the_fermi_level_per_eV_per_atom_of_its_element": {"Ba 5d": 0.7, "Au 5d": 0.07, "In 5s": 0.042, "In 5p": 1.31}}, "ground_state": {"method": "r²SCAN", "program": "our DFT code", "energy_above_hull_meV_per_atom": 103, "magnetic_order": "none"}, "notes_on_the_results": {"notes": ["Within 1.5 eV of the Fermi level the density of states, per eV and atom and averaged over about 0.1 eV, is highest (1.02) at +0.80 eV. It stays above half of that from +0.63 to +1.33 eV. Within 1.5 eV of the Fermi level it is lowest (0.31) at the lower end of that range."]}, "run_times": {"this_property": ["Our DFT code, r²SCAN single point with density of states, 2 runs (11 atoms, 243 k-points, 1,024-point k-mesh for the density of states): 25 to 27 s each on 16 vCPUs (AMD EPYC).", "Of these, the runs added for the analysis of the shells (methods run: r²SCAN) used 7.2 vCPU-minutes.", "Of these, the runs added for the analysis of the Fermi level (methods run: r²SCAN) used 6.7 vCPU-minutes.", "A calculation may also rest on runs that weren't added for it."]}}